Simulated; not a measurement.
{"formula": "EuIn2As2", "space_group": "P6_3/mmc", "property": "sound speeds, the Debye temperature, and rough estimates of the thermal conductivity", "method": {"name": "Christoffel's equation for sound, starting from the crystal as relaxed in r²SCAN+D3", "program": "dft", "run_in": "r²SCAN+D3", "by_quantity": ["Debye temperature, longitudinal speed of sound, transverse speed of sound: r²SCAN+D3, from the elastic constants"], "in_general": "The elastic constants, from strained cells in the ground state's own method, give the speeds and the Debye temperature. Cahill's model gives the conductivity of a glass, and Slack's formula a rough one for the crystal, with no scattering calculated and the anharmonicity guessed from Poisson's ratio. In our test on 51 measured crystals, with r²SCAN's elastic constants, Slack's was typically off by a factor of 2.6, either way. The ground state's own program gives the stresses. Our own scripts fit the elastic constants to them, and apply the published formulas."}, "caution": "Some of these results are doubtful; see the notes after them.", "values": {"longitudinal_sound_speed_of_a_polycrystal_in_km/s": 3.87, "shear_sound_speed_of_a_polycrystal_in_km/s": 2.24, "Debye_mean_of_the_sound_speeds_in_km/s": 2.48, "highest_sound_speed_in_any_direction_in_km/s": 3.94, "lowest_sound_speed_in_any_direction_in_km/s": 2.19, "acoustic_impedance_of_a_polycrystal_in_MRayl": 25.0, "Debye_temperature_from_the_elastic_constants_in_K": 245, "least_lattice_thermal_conductivity_at_300_K_by_Cahill's_model_in_W/(m_K)": 0.49, "lattice_thermal_conductivity_at_300_K_by_Slack's_formula_in_W/(m_K)": null}, "structure": {"cell": {"a": 4.214, "c": 17.763}, "sites": [["Eu", "2a", 0, 0, 0], ["In", "4f", "1/3", "2/3", 0.1718], ["As", "4f", "1/3", "2/3", 0.6055]], "relaxed_in": "r²SCAN+D3", "starting_structure": "a measured one from the Crystallography Open Database"}, "notes_on_the_results": {"notes": ["Sound, from the elastic constants by the DFT code's r²SCAN+D3: in a polycrystal 3.87 km/s lengthwise and 2.24 in shear, from a bulk modulus of 53.8 GPa, a shear modulus of 32.3 GPa and a density of 6.46 g/cm³. Its acoustic impedance is 25.0 MRayl.", "The three waves' speeds in km/s are 3.94, 2.32 and 2.19 along a; 3.75, 2.19 and 2.19 along c. Over all directions they range from 2.19 to 3.94.", "Debye temperature: 245 K, from a mean speed of 2.48 km/s, which is over the single crystal's directions and weights the slowest waves most.", "Cahill's model gives 0.49 W/(m K) at 300 K for the conductivity that its lattice would have as a glass, which is roughly the least that it could have.", "In r²SCAN+D3 it is a metal, whose electrons carry and scatter heat, so Slack's estimate is left out.", "A strain moves atoms by up to 0.08 Å, so a constant may depend on the strain's size."]}, "run_times": {"this_calculation": ["r²SCAN+D3 relaxation in a fixed cell for the elastic constants, 5 runs (10 atoms, 1,024 k-points, spin-polarised): from 56 s (1 step) to 9.6 min (5 steps) on 16 vCPUs, summing to 28 min.", "r²SCAN+D3 single point for the elastic constants (10 atoms, 1,024 k-points, spin-polarised): 2.4 min on 16 vCPUs (Intel Xeon).", "Together these used 8.1 vCPU-hours."]}}